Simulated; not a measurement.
{"formula": "Rb3UNp2S6", "space_group": "C2/m", "property": "orbital make-up of the electronic states", "method": {"name": "r²SCAN+rVV10, with Löwdin's projections of the states", "program": "our DFT code", "known_error": "In our tests on 61 crystals, our DFT code and VASP agreed within 0.05 eV on a centre and 1 point on a share nine times in ten, but another choice of orbitals often changes a share by 10 to 60% of itself, and typically moves a centre by 0.1 eV, or by 0.3 for an early metal's d and 0.7 for a metal's p."}, "notes": ["Our DFT code projects the states on free atoms' orbitals, made orthogonal by Löwdin's method, and our own script averages over energy, so counts and shares are approximate.", "A shell's centre is the mean energy of the middle 80% of its filled states, over all its element's atoms, and its marks are the means around their 10% and 90% points. Its count includes its share of the bonds, so a formally empty shell has one too.", "Energies are from the valence-band top, and states are counted down to −12 eV, or −17 for Rb 4p, U 6d, Np 6d and S 3p. A shell may have gaps between its marks, so its centre is a mean and needn't be a level. Weight in a distant band can pull a mark far out, and the centre too.", "In reality the 5f states of U and Np are much changed by spin–orbit coupling and by correlation, which are left out, so their figures are only a rough guide.", "The shares of the highest filled and the lowest empty state are means over any states that are degenerate with them. Those within 0.3 eV can differ, since a flatter band nearby can outweigh that state.", "The rest of the states lies in shells that aren't named, such as most elements' outer s, or in no orbital, as between the atoms. Most metals' empty p shells aren't projected on, so their neighbours' counts and shares take in part of that weight.", "The d shells of U and Np are wide enough to take in part of the neighbours' states, so their weight in the filled states can be too high.", "These states are calculated without spin–orbit coupling, which would split Rb 4p.", "The remaining notes are on the crystal's structure and ground state.", "A partly filled 5f shell has several states in r²SCAN, and a calculation can end in one that is up to 0.1 eV per atom above the lowest, with another gap and another ranking of the magnetic orders.", "The ground state's moments on uranium and neptunium are the spins alone, without the orbital moments that spin–orbit coupling brings. The real moments on uranium and neptunium, and their order, may be quite different, or they may vanish.", "r²SCAN puts the filled 5f levels of uranium and neptunium too high and the empty ones too low, so the real gap may be much wider than r²SCAN's.", "With spin–orbit coupling a gap in r²SCAN+rVV10 is usually too narrow, so it needn't be nearer the real one than the gap without.", "r²SCAN+rVV10 can choose the wrong magnetic order, or give one to a crystal that really has none."], "caution": "The crystal's structure or ground state is in some doubt; see the notes after the results.", "values": {"filled_shells": {"Rb 4p": {"electrons_per_atom": 6.0, "centre_eV": -12.33, "lower_mark_eV": -12.9, "upper_mark_eV": -12.1}, "U 6d": {"electrons_per_atom": 2.0, "centre_eV": null, "lower_mark_eV": null, "upper_mark_eV": -2.9}, "U 5f": {"electrons_per_atom": 3.1, "centre_eV": -0.45, "lower_mark_eV": -2.8, "upper_mark_eV": -0.1}, "Np 6d": {"electrons_per_atom": 1.9, "centre_eV": null, "lower_mark_eV": null, "upper_mark_eV": -2.5}, "Np 5f": {"electrons_per_atom": 4.2, "centre_eV": -0.97, "lower_mark_eV": -2.4, "upper_mark_eV": -0.7}, "S 3p": {"electrons_per_atom": 4.8, "centre_eV": -3.65, "lower_mark_eV": -4.7, "upper_mark_eV": -2.9}}, "shares_within_0.3_eV_of_the_valence_band_top_percent": {"U 5f": 76, "Np 5f": 9, "S 3p": 6, "Np 6d": 6, "U 6d": 1, "the rest": 2}, "shares_within_0.3_eV_of_the_conduction_band_bottom_percent": {"Np 6d": 39, "U 6d": 20, "S 3p": 9, "Np 5f": 8, "U 5f": 6, "the rest": 17}, "shares_of_the_highest_filled_state_percent": {"U 5f": 62, "Np 5f": 24, "S 3p": 12, "Np 6d": 2, "the rest": 1}, "shares_of_the_lowest_empty_state_percent": {"Np 6d": 47, "U 6d": 24, "S 3p": 8, "the rest": 20}, "other_spins_edge_below_the_valence_band_top_eV": 2.68, "other_spins_edge_above_the_conduction_band_bottom_eV": 0.48, "top_and_bottom_have_opposite_spins": false}, "structure": {"cell": {"a": 7.199, "b": 12.478, "c": 8, "beta": 107.46}, "sites": [["Rb", "2a", 0, 0, 0], ["Rb", "4g", 0, 0.3326, 0], ["U", "2d", 0, 0.5, 0.5], ["Np", "4h", 0, 0.1665, 0.5], ["S", "4i", 0.2339, 0, 0.6981], ["S", "8j", 0.232, 0.3338, 0.698]], "relaxed_in": "r²SCAN+rVV10", "starting_structure": "a calculated one from the Alexandria database"}, "ground_state": {"method": "r²SCAN+rVV10", "program": "our DFT code", "energy_above_hull_meV_per_atom": 0, "magnetic_order": "ferromagnetic", "kind_of_order_is_decided_in_this_method": false}, "notes_on_the_results": {"notes": ["Part of U 6d lies far down, among the s bands, which pull its lower mark down to −13.5 eV, and can pull its centre too, which comes out at −5.29 eV, so neither is given as a value.", "Part of Np 6d lies far down, among the s bands, which pull its lower mark down to −13.4 eV, and can pull its centre too, which comes out at −5.18 eV, so neither is given as a value.", "The highest energy at which Rb 4p holds most of the states is −11.79 eV, and the next band begins 6.40 eV above that.", "The remaining notes are on the crystal's structure and ground state.", "A distortion to a lower symmetry shifts atoms by up to 0.01 Å, which is averaged out in the structure that is given."]}, "run_times": {"this_property": ["Our DFT code, r²SCAN+rVV10 single point with density of states (24 atoms, 48 k-points, 320-point k-mesh for the density of states, spin-polarised): 26 min on 16 vCPUs (AMD EPYC)."]}}